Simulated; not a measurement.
{"formula": "ZnRu2O6", "space_group": "P321", "property": "band gap", "method": {"name": "HSE06, without phonons or spin–orbit coupling", "program": "dft", "known_error": "In our one test on a magnet of a 4d or 5d metal HSE06's gap was about 2 eV wider than the measured one, and in 44 magnetic insulators of 3d metals it missed by 0.7 eV on average."}, "notes": ["The least direct gap is taken within one spin.", "HSE06's band edges were sought on its k-mesh, at points where the ground state's bands lie at or near their edges, and where its own levels pointed to a narrower gap. So a place that symmetry doesn't fix is usually taken from those bands, and is only rough.", "Coordinates of k are in the reciprocal axes of the conventional cell.", "The remaining notes are on the crystal's structure and ground state.", "Without a U, r²SCAN can turn an insulating oxide or halide with moments into a metal.", "r²SCAN can give a metal moments that are too large, or that the real one lacks, and can choose the wrong order."], "caution": "Some of these results are doubtful; see the notes after them.", "structure": {"cell": {"a": 8.578, "c": 4.321}, "sites": [["Zn", "1a", 0, 0, 0], ["Zn", "2d", "1/3", "2/3", 0.4996], ["Ru", "3e", 0.654, 0, 0], ["Ru", "3f", 0.3202, 0, 0.5], ["O", "6g", 0.1023, 0.5439, 0.7496], ["O", "6g", 0.1105, 0.8797, 0.7548], ["O", "6g", 0.2155, 0.7805, 0.254]], "relaxed_in": "r²SCAN", "starting_structure": "a calculated one from the Alexandria database"}, "values": {"band_gap_eV": 0.94, "gap_type": "between opposite spins", "valence_top_at": "A", "conduction_bottom_at": "near k = (0, 0, 0.37)", "least_direct_gap_eV": 1.01, "least_direct_gap_at": "near k = (0, 0, 0.43)"}, "ground_state": {"method": "r²SCAN", "program": "dft", "energy_above_hull_meV_per_atom": 45, "band_gap_eV": 0.0, "magnetic_order": "ferrimagnetic"}, "notes_on_the_results": {"notes": ["The valence top is in the spin of the negative moments, and the conduction bottom in the other.", "At their nearest, the two edges' k-points lie 0.19 Å⁻¹ apart.", "HSE06 can hold up moments and open a false gap in a compound of a 4d or 5d metal that is really a metal, as many ruthenates and molybdates are.", "The structure was relaxed as a metal's, since r²SCAN leaves it no gap.", "The remaining notes are on the crystal's structure and ground state.", "The crystal lies 45 meV per atom above another structure of this formula, one built by analogy with a form of MgRu₂O₆, in space group P4_2/mnm.", "Its opposed Ru moments are equal, as in an antiferromagnet, and it counts as ferrimagnetic only because no symmetry relates their sites.", "The ground state leaves out spin–orbit coupling, which is strong on Ru, and can change or remove the moments, and with them the order and any gap."]}, "run_times": {"this_property": ["HSE06 single point with band energies (27 atoms, 84 k-points, bands at 5 k-points, spin-polarised): 7.9 min on 16 vCPUs (AMD EPYC).", "PBEsol+U single point, 6 runs (27 atoms, 16 k-points, spin-polarised): 13 to 18 s each on 4 vCPUs (AMD EPYC), summing to 90 s.", "PBEsol+U search for the lowest filling of the orbitals (27 atoms, 16 k-points, spin-polarised, light settings): 12 s on 4 vCPUs (AMD EPYC).", "HSE06 single point with band energies (27 atoms, 84 k-points, bands at 5 k-points, spin-polarised): 6.0 min on 32 vCPUs (AMD EPYC).", "Together these used 5.4 vCPU-hours."]}}